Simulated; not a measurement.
{"formula": "Rb2V3O8", "space_group": "P4bm", "property": "surface energy and band edges", "of": {"face": "(2 0 1)", "terminations": ["O (out of VO2), with VO at 1.57 Å beneath it as cut", "O, with O at 0.15 Å, VO (out of VO2) at 0.96 Å and Rb at 1.27 Å beneath it as cut"]}, "method": {"name": "r²SCAN+U (U = 1 eV on V) on a slab", "program": "dft"}, "notes": ["The cut isn't flat, but goes round some atoms.", "The cut breaks 15.7 Rb–O (2.85 to 3.58 Å) and 3.1 V–O (1.96 Å) bonds per nm², for the two new faces together.", "The slab's two sides differ, so its energy and stress are their means, and any pair of numbers is in the order of the terminations.", "With a U, the d or f electrons at a face may have several states, and no other was sought.", "The slab is bare and stoichiometric. A learned potential (PET-OMat) chose its cut.", "The remaining notes are on the crystal's structure and ground state.", "r²SCAN+U can choose the wrong magnetic order, or give one to a crystal that really has none.", "A U can give moments to a compound with one d electron that really has none, as it does the metal SrVO₃, and VO₂, whose ions really pair."], "caution": "Some of these results are doubtful; see the notes after them.", "structure": {"cell": {"a": 8.898, "c": 5.614}, "sites": [["Rb", "4c", 0.1698, 0.6698, 0], ["V", "2a", 0, 0, 0.4695], ["V", "4c", 0.3664, 0.8664, 0.4749], ["O", "2a", 0, 0, 0.7546], ["O", "2b", 0.5, 0, 0.3594], ["O", "4c", 0.3703, 0.8703, 0.7655], ["O", "8d", 0.085, 0.1929, 0.3672]], "relaxed_in": "r²SCAN+U (U = 1 eV on V)", "starting_structure": "a calculated one from the Materials Project", "slab": {"atoms": 130, "thickness_A": 17.4, "surface_cell": {"a": 8.9, "b": 14.33, "gamma": 90.0}}}, "values": {"mean_surface_energy_J_per_m2": null, "ionisation_energy_eV": null, "electron_affinity_eV": null}, "ground_state": {"method": "r²SCAN+U", "program": "dft", "energy_above_hull_meV_per_atom": 0, "magnetic_order": "ferromagnetic", "kind_of_order_is_decided_in_this_method": false}, "notes_on_the_results": {"notes": ["Those differ slightly, which adds to the error of any difference between the runs, and can by itself fail a check.", "As cut, the slab has an electric field inside, from a polar cut or from charge that passes between its sides, and it wasn't relaxed. Another termination of this face needn't have one. Such a field tilts a slab's levels, and makes its energy depend on its thickness. So its figures are unreliable, and none is given as a value.", "The remaining notes are on the crystal's structure and ground state.", "The magnetic order is undecided, since the lowest states are too close to rank with confidence."], "on_the_method": {"known_error": "None applies, since it gives no value."}}, "run_times": {"this_property": ["The learned potential PET-OMat, first guess at the structure, which DFT may not use (26 atoms): 14 s on 4 vCPUs (AMD EPYC).", "The learned potential PET-OMat, screening and relaxations of candidate slabs, 7 runs: from 9 s (at most 96 atoms) to 7.2 min (at most 200 atoms, 5 faces) on 16 vCPUs, summing to 23 min.", "r²SCAN+U single point (78 atoms, 9 k-points, spin-polarised, cell with vacuum): 21 min on 16 vCPUs (AMD EPYC).", "r²SCAN+U single point (78 atoms, 49 k-points, spin-polarised, cell with vacuum): 59 min on 32 vCPUs (Intel Xeon).", "r²SCAN+U single point, 6 runs (26 atoms, spin-polarised): from 37 s (36 k-points) to 4.4 min (588 k-points) on 4 vCPUs, summing to 9.4 min.", "r²SCAN+U single point, 8 runs (spin-polarised): from 31 s (52 atoms, 6 k-points, cell with vacuum) to 15 min (156 atoms, 6 k-points, cell with vacuum) on 16 vCPUs (AMD EPYC), summing to 42 min.", "r²SCAN+U single point, 3 runs (spin-polarised, cell with vacuum): from 5.2 min (130 atoms, 6 k-points) to 23 min (156 atoms, 21 k-points) on 32 vCPUs (AMD EPYC), summing to 41 min.", "r²SCAN+U relaxation in a fixed cell, 3 runs (spin-polarised): from 92 s (52 atoms, 6 k-points, cell with vacuum, 7 steps) to 2.9 min (78 atoms, 6 k-points, cell with vacuum, 8 steps) on 16 vCPUs, summing to 6.4 min.", "r²SCAN+U single point with band energies (78 atoms, 12 k-points, bands at 29 k-points, spin-polarised, cell with vacuum): 4.5 min on 16 vCPUs (AMD EPYC).", "r²SCAN+U single point with band energies (26 atoms, 16 k-points, bands at 1 k-point, spin-polarised): 26 s on 4 vCPUs (AMD EPYC).", "HSE06 single point with band energies (26 atoms, 16 k-points, bands at 1 k-point, spin-polarised): 70 s on 16 vCPUs (AMD EPYC).", "HSE06 single point (52 atoms, 6 k-points, spin-polarised, cell with vacuum): 61 min on 16 vCPUs (AMD EPYC).", "r²SCAN+U single point, out of memory, 2 runs (130 atoms, 42 k-points, spin-polarised, cell with vacuum): 93 to 95 s each on 32 vCPUs (Intel Xeon).", "Together these used 98 vCPU-hours.", "These runs were for 6 cuts of its faces together."]}}